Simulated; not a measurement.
{"formula": "Zr2Ni2AlSb", "space_group": "I-42d", "property": "Seebeck coefficient against doping and temperature", "of": {"carriers": "holes"}, "method": {"name": "Boltzmann equation at a constant relaxation time, on HSE06's bands with spin–orbit coupling, as our own script fitted them to its levels and r²SCAN's", "program": "The DFT code and BoltzTraP2 26.3.1", "known_error": "In our tests on 16 doped crystals with gaps under 1 eV in r²SCAN, it missed 66 measured coefficients by 20 μV/K in the median, and nine in ten by under 70."}, "notes": ["BoltzTraP2 interpolated the bands from 204 k-points that symmetry leaves distinct, and misses further points near the edges by about 2 meV.", "In an intermetallic compound of a transition metal, HSE06 can make the gap far too wide.", "Each mass is that of one parabolic band with as many holes and the same conductivity or Seebeck coefficient. Those are of the holes alone, and count the undoped crystal's own among them.", "The values without an axis are for grains of all orientations side by side.", "While one sign of carrier conducts, the coefficient depends on how the relaxation time changes with energy, and not on its length. The second set of values has scattering in proportion to the density of states, which in doped crystals missed measurements by more, nearly always falling short, and sometimes had the wrong sign.", "Doping only moves the Fermi level in the static crystal's bands, which is crude at 10²¹ per cm³. Phonon drag and polarons are left out, and whether the crystal can be so doped or so heated isn't calculated.", "The remaining notes are on the crystal's structure and ground state.", "In an intermetallic compound, boride, carbide or silicide of a transition metal, the gap in r²SCAN can be too wide as well as too narrow."], "caution": "Some of these results are doubtful; see the notes after them.", "values": {"net_doping_per_cm3": [1e+18, 1e+19, 1e+20, 1e+21], "seebeck_coefficient_microvolt_per_K": {"300 K": [665, 468, 284, 133], "600 K": [548, 572, 378, 188], "900 K": [-265, 114, 405, 220]}, "seebeck_coefficient_with_scattering_by_density_of_states_microvolt_per_K": {"300 K": [532, 336, 154, 68], "600 K": [-9, 465, 286, 124], "900 K": [-430, -329, 293, 166]}, "seebeck_coefficient_by_axis_microvolt_per_K": {"a": {"300 K": [668, 471, 286, 132], "600 K": [591, 570, 375, 183], "900 K": [-207, 183, 402, 214]}, "c": {"300 K": [635, 439, 258, 148], "600 K": [254, 594, 408, 230], "900 K": [-422, -164, 428, 264]}}, "conductivity_over_relaxation_time_1e18_per_ohm_m_s": {"300 K": [0.021, 0.21, 2.0, 16], "600 K": [0.018, 0.15, 1.5, 14], "900 K": [0.28, 0.24, 1.2, 11]}, "conductivity_over_relaxation_time_by_axis_1e18_per_ohm_m_s": {"a": {"300 K": [0.028, 0.28, 2.7, 22], "600 K": [0.024, 0.2, 2.0, 18], "900 K": [0.3, 0.29, 1.6, 15]}, "c": {"300 K": [0.0063, 0.063, 0.56, 3.8], "600 K": [0.007, 0.045, 0.45, 4.3], "900 K": [0.22, 0.14, 0.44, 4.2]}}, "undoped_seebeck_coefficient_microvolt_per_K": {"600 K": -378, "900 K": -299}, "undoped_seebeck_coefficient_with_scattering_by_density_of_states_microvolt_per_K": {"600 K": -598, "900 K": -431}, "undoped_seebeck_coefficient_by_axis_microvolt_per_K": {"a": {"600 K": -294, "900 K": -246}, "c": {"600 K": -618, "900 K": -435}}, "undoped_conductivity_over_relaxation_time_1e18_per_ohm_m_s": {"600 K": 0.015, "900 K": 0.29}, "undoped_conductivity_over_relaxation_time_by_axis_1e18_per_ohm_m_s": {"a": {"600 K": 0.016, "900 K": 0.32}, "c": {"600 K": 0.011, "900 K": 0.24}}, "undoped_carriers_of_each_sign_per_cm3": {"600 K": 2.2e+17, "900 K": 4.8e+18}, "fermi_level_below_the_valence_band_top_eV": {"300 K": [-0.12, -0.06, 0.0, 0.08], "600 K": [-0.33, -0.21, -0.09, 0.05], "900 K": [-0.43, -0.36, -0.2, -0.01]}, "conductivity_mass_in_electron_masses": {"300 K": [1.3, 1.3, 1.4, 1.8], "600 K": [1.9, 1.9, 1.9, 2.1], "900 K": [2.3, 2.3, 2.4, 2.5]}, "seebeck_mass_in_electron_masses": {"300 K": [3.8, 3.8, 4.1, 5.2], "600 K": [4.4, 4.4, 4.4, 4.3], "900 K": [4.0, 4.0, 3.9, 3.8]}, "highest_power_factor_over_relaxation_time_1e10_W_per_m_K2_s": {"300 K": 29, "600 K": 48, "900 K": 54}, "doping_at_that_power_factor_per_cm3": {"300 K": 9e+20, "600 K": 1e+21, "900 K": 1e+21}, "seebeck_coefficient_at_that_power_factor_microvolt_per_K": {"300 K": 143, "600 K": 188, "900 K": 220}, "gap_of_these_bands_eV": 0.71}, "structure": {"cell": {"a": 6.022, "c": 12.049}, "sites": [["Zr", "8c", 0, 0, 0.244], ["Ni", "8d", 0.2454, 0.25, 0.125], ["Al", "4a", 0, 0, 0], ["Sb", "4b", 0, 0, 0.5]], "relaxed_in": "r²SCAN", "starting_structure": "a calculated one from the Open Quantum Materials Database"}, "ground_state": {"method": "r²SCAN", "program": "dft", "energy_above_hull_meV_per_atom": 0, "magnetic_order": "none"}, "notes_on_the_results": {"notes": ["The bands are r²SCAN's, corrected by a fit to HSE06's own levels at 35 k-points. Near the edges the fit misses a point that is left out of it by about 6 meV, on average.", "The bands have a gap of 0.71 eV, against a gap of 0.68 eV in r²SCAN with spin–orbit coupling. HSE06 was made self-consistent on a thin k-mesh, which can widen a narrow gap by about 0.05 eV.", "Within 0.3 eV of their top, the valence bands have maxima at the zone-boundary point k = (0, 0, 1) (one valley, shared by 2 bands), at Γ (one valley, in one spin–orbit branch, 0.10 eV lower), at Γ (one valley, 0.13 eV lower) and at Γ (one valley, 0.23 eV lower). Here k is in the reciprocal axes of the conventional cell. Valleys with a barrier of under 15 meV between them count as one. Where the coupling parts the spins, a valley that is named for a point may lie beside it.", "The undoped crystal's own electrons and holes change the coefficient by 10 μV/K or more up to 10¹⁸ per cm³ at 600 K and up to 10²⁰ at 900 K, and the second set's often at heavier doping and lower temperature too. Those values, of which some even have their sign reversed, hang on the gap, and on giving electrons and holes the same relaxation time.", "The undoped values hang on the gap, and the coefficient above all on the assumption that electrons and holes have the same relaxation time. At 300 K the gap is too wide for the sums to give them.", "The highest power factor is sought among the dopings of 10¹⁷ to 10²¹ per cm³ that give the coefficient the carriers' own sign, and leave the Fermi level within 0.5 eV of the gap. At 600 and 900 K it is still rising at one of those limits."]}, "run_times": {"this_property": ["r²SCAN+SOC single point with band energies, 6 runs (12 atoms, 5×5×5 k-mesh): from 14 s (bands at 4 k-points) to 65 s (bands at 86 k-points) on 16 vCPUs (AMD EPYC), summing to 3.0 min.", "Gaussian-process model of a hybrid's correction to the bands, 3 runs: 1 to 2 s each on 4 vCPUs (AMD EPYC), summing to 5 s.", "HSE06+SOC single point with band energies, 2 runs (12 atoms, 16 k-points, light settings): 3.4 min (bands at 12 k-points) and 4.5 min (bands at 18 k-points) on 16 vCPUs (AMD EPYC).", "BoltzTraP2, band interpolation and Boltzmann transport (12 atoms, 24 bands, 204 irreducible k-points): 7 s on 4 vCPUs (AMD EPYC).", "BoltzTraP2, band interpolation and search for valleys (12 atoms, 24 bands, 204 irreducible k-points): 3 s on 4 vCPUs (AMD EPYC).", "Together these used 3.0 vCPU-hours."]}}